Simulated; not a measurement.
{"title": "On MgCl₂(10-14), one Mg atom takes 1 PMe₃", "sort": "ligand addition", "process": "A model of a step in thermal atomic layer etching. Materials and reagents are varied systematically, so this pair needn't be a known or workable etch.", "surface": "MgCl₂(10-14). The reacting atom is one of the top Mg atoms, chosen for its low coordination. It starts with 5 Cl as neighbours, of which no Cl is terminal.", "notation": "Each energy is that of its equation's right side less the left, so it's negative where energy is released. What isn't in square brackets is a gas. PMe₃ is trimethylphosphine.", "series": [{"series": "On chlorides, heavier halides and chlorinated surfaces, a metal atom takes 1 PMe₃", "what_changes": "the surface", "here": "MgCl₂(10-14)"}, {"series": "On the (10-14) face of a dichloride of the CdCl₂ type, a metal atom takes 1 PMe₃", "what_changes": "the compound", "here": "MgCl₂"}, {"series": "On MgCl₂(10-14), one Mg atom takes 1 of a neutral base", "what_changes": "the ligand", "here": "PMe₃"}, {"series": "On MgCl₂(10-14), one Mg atom takes one PMe₃ after another", "what_changes": "their number", "here": 1}], "method": {"slab": "The slab was cut from the crystal, at r²SCAN+rVV10's lattice, as a stoichiometric and nonpolar one whose ending the learned potential PET-MAD chose. Both its sides were relaxed in r²SCAN+rVV10 before its lowest atoms were held. For this record DFT relaxed all but the 18 held atoms of the slab's 72 (Mg₂₄Cl₄₈), in a periodic cell of 13.03 by 13.03 Å at 113° (1.56 nm²) that is 27.5 Å high.", "dft": "Plane-wave PAW DFT in our DFT code, with a cutoff of 570 eV (around which the plane waves fade out), the Γ point alone, Gaussian smearing of 0.02 eV and a dipole correction. Each gas is one molecule in a box, at the same cutoff. Structures were converged on r²SCAN+rVV10's own forces, to 0.03 eV/Å unless a doubt says otherwise, by our optimiser, in which a learned potential only chooses the next point. Each energy is then a single point with a search for lower electronic states, magnetic ones included. The values in HSE06-D3(BJ), rev-vdW-DF2, RPBE and ωB97M-V are such single points on r²SCAN+rVV10's structures, and not those methods' own minima or saddles. RPBE has no dispersion term, so can put a state that dispersion binds, as it does a large adsorbed molecule, far too high.", "search": "Each changed surface was searched with the potential PET-MAD-S 1.6, learned from r²SCAN without spin, with D3(BJ) added, in 144 to 480 relaxations from random starts, short hot dynamics, ligands placed anew and hops of anions. Only forms in which every ligand is whole and bonded to the reacting atom, and no other metal atom has moved by over 1.6 Å, were counted. Those counts include a deeper search, from new starts and with more moves of anions, for the surface without its Mg atom and 2 Cl. The vacancy was also searched without the limit on moves, which gained 0.1 eV at most. Molecules' shapes and spins were searched with the learned potential OrbMol-v2. DFT relaxed the lowest one or few of each, and its own lowest is given. A lower form may exist.", "crystal": "The bulk crystal is MgCl₂ in the space group R-3m, relaxed in r²SCAN+rVV10, with a 7×7×7 mesh of k-points."}, "known_errors": ["This sort of step hasn't been checked against measurements on surfaces.", "A search with twice the effort and another seed led DFT to a form of one of the changed surfaces over 0.1 eV lower in 11 of 46 repeated cases (by up to 1.33 eV). Those repeats were made without any deeper search. On halides, slabs with 1.5 to 2.1 times the atoms changed 12 cases' energies by 0.076 eV on average (2.1% of their mean size), and by at most 0.22. VASP, on the same structures and where it found the same total moments, changed 26 cases' energies by 0.035 eV on average (1.3% of their mean size), and by at most 0.18. A finer k-mesh changed 24 cases' energies by 0.007 eV on average (0.2% of their mean size), and by at most 0.08.", "With two or more ligands on the atom, one search alone can miss a far lower form. ", "Molecules and crystals passed our check of the changes between like cases, against measured or tabulated enthalpies, which include the vibrations that these energies lack. r²SCAN+rVV10's mean errors, with their shares of the enthalpies' mean size, were 0.17 eV (5%) for 19 sublimations of halides, 0.10 eV (9%) for 13 gaseous dimers and adducts, 0.31 eV (33%) for 9 gas reactions that each exchange two to four F for Cl (half of it from InF₃ alone) and 0.33 eV (35%) for 4 reactions that form gaseous acetylacetonates. In the first two groups its values mostly lie above the enthalpies. On r²SCAN+rVV10's structures the four shares were 4, 8, 50 and 52% in HSE06-D3(BJ); 11, 10, 39 and 46% in rev-vdW-DF2; 43, 42, 41 and 53% in RPBE; 4, 5, 35 and 24% in ωB97M-V.", "Energies are electronic ones, extrapolated to no smearing, with no zero-point, thermal or entropy terms and no spin–orbit coupling. They hold for this slab and coverage, and the slab's size wasn't varied for this case.", "These are differences between minima. No barrier was calculated, nor any decomposition of the ligands, and each gas is the one written molecule, though some would condense or form larger ones."], "values": [{"quantity": "energy to take up the last ligand", "definition": "[the starting surface] + PMe₃ → [the surface with 1 PMe₃ on its Mg atom]", "eV": {"r²SCAN+rVV10": -1.11, "HSE06-D3(BJ)": -1.22, "rev-vdW-DF2": -1.01, "RPBE": -0.44, "ωB97M-V": -1.11}, "agreement": "The 4 methods with dispersion agree on the sign, and span 0.21 eV, or 19% of r²SCAN+rVV10's value. RPBE, without dispersion, has the same sign as r²SCAN+rVV10."}, {"quantity": "energy for the atom to leave with its ligands", "definition": "[the surface with 1 PMe₃ on its Mg atom] → [the surface without its Mg atom and 2 Cl] + MgCl₂(PMe₃)", "eV": {"r²SCAN+rVV10": 3.3, "HSE06-D3(BJ)": 3.48, "rev-vdW-DF2": 3.02, "RPBE": 1.54, "ωB97M-V": 3.41}, "agreement": "The 4 methods with dispersion agree on the sign, and span 0.46 eV, or 14% of r²SCAN+rVV10's value. RPBE, without dispersion, has the same sign as r²SCAN+rVV10."}, {"quantity": "energy for the atom to leave as its plain halide", "definition": "[the starting surface] → [the surface without its Mg atom and 2 Cl] + MgCl₂", "eV": {"r²SCAN+rVV10": 3.39, "HSE06-D3(BJ)": 3.48, "rev-vdW-DF2": 3.07, "RPBE": 1.98, "ωB97M-V": 3.39}, "agreement": "The 4 methods with dispersion agree on the sign, and span 0.41 eV, or 12% of r²SCAN+rVV10's value. RPBE, without dispersion, has the same sign as r²SCAN+rVV10."}, {"quantity": "energy of the whole removal from this site", "definition": "[the starting surface] + PMe₃ → [the surface without its Mg atom and 2 Cl] + MgCl₂(PMe₃)", "eV": {"r²SCAN+rVV10": 2.19, "HSE06-D3(BJ)": 2.25, "rev-vdW-DF2": 2.01, "RPBE": 1.1, "ωB97M-V": 2.3}, "agreement": "The 4 methods with dispersion agree on the sign, and span 0.29 eV, or 13% of r²SCAN+rVV10's value. RPBE, without dispersion, has the same sign as r²SCAN+rVV10."}, {"quantity": "energy of the whole removal from the bulk crystal", "definition": "[one Mg atom's share of the bulk crystal] + PMe₃ → MgCl₂(PMe₃)", "eV": {"r²SCAN+rVV10": 1.52, "HSE06-D3(BJ)": 1.56, "rev-vdW-DF2": 1.36, "RPBE": 0.64, "ωB97M-V": 1.61}, "agreement": "The 4 methods with dispersion agree on the sign, and span 0.25 eV, or 16% of r²SCAN+rVV10's value. RPBE, without dispersion, has the same sign as r²SCAN+rVV10."}], "states": {"about": "All of these are r²SCAN+rVV10's, unless a key names another method. An atom's number is its place in the cell, and a bonded neighbour is any atom within about 1.3 times the sum of the covalent radii. A slab's gap and edges are those of the whole thin slab at its k-points, surface states and underside included, so they aren't the material's own. Where a molecule has no bound empty level, its LUMO is a state of its box. The dipole is the whole cell's, and is positive where its positive end is on top. Numbers differ from state to state. Positions are those of the reacting atom, its ligands and their bonded neighbours, or of the atoms around a vacancy, with the vacuum along +z.", "each": [{"state": "the starting surface", "formula": "Mg₂₄Cl₄₈", "bonded_neighbours_Å": {"Mg24": "Cl66 2.39, Cl61 2.39, Cl48 2.44, Cl58 2.56, Cl59 2.56"}, "bonds_that_tie_it_to_the_surface_Å": {"Mg24": [2.39, 2.39, 2.44, 2.56, 2.56]}, "bader_charges_e": {"Mg24": 1.74}, "gap_eV": {"r²SCAN+rVV10": 6.11, "HSE06-D3(BJ)": 6.69}, "band_edges_from_the_vacuum_eV": {"r²SCAN+rVV10": {"highest_filled": -7.84, "lowest_empty": -1.73}, "HSE06-D3(BJ)": {"highest_filled": -8.43, "lowest_empty": -1.74}}, "dipole_e_Å": 0.01, "positions_Å": "Mg24 9.83 1.74 13.87; Cl48 9.98 1.96 11.45; Cl58 9.31 4.24 13.98; Cl59 12.34 2.24 13.98; Cl61 10.53 -0.49 14.39; Cl66 7.51 1.51 14.39"}, {"state": "the surface with 1 PMe₃ on its Mg atom", "formula": "Mg₂₄PC₃H₉Cl₄₈", "bonded_neighbours_Å": {"Mg24": "Cl61 2.44, Cl66 2.44, Cl48 2.56, Cl59 2.65, Cl58 2.65, P73 2.62"}, "bonds_that_tie_it_to_the_surface_Å": {"Mg24": [2.44, 2.44, 2.56, 2.65, 2.65]}, "ligands'_bonds_to_metal_atoms_Å": ["PMe₃: P73–Mg24 2.62"], "rise_from_its_starting_place_Å": 0.32, "bader_charges_e": {"Mg24": 1.72, "P73": 1.57, "sum over the ligands": 0.04}, "gap_eV": {"r²SCAN+rVV10": 5.2, "HSE06-D3(BJ)": 5.73}, "band_edges_from_the_vacuum_eV": {"r²SCAN+rVV10": {"highest_filled": -6.23, "lowest_empty": -1.02}, "HSE06-D3(BJ)": {"highest_filled": -6.76, "lowest_empty": -1.03}}, "dipole_e_Å": 0.64, "positions_Å": "Mg24 9.90 1.84 14.19; Cl48 9.99 1.98 11.64; Cl58 9.23 4.40 13.97; Cl59 12.51 2.23 13.97; Cl61 10.58 -0.49 14.40; Cl66 7.49 1.55 14.40; P73 10.35 2.53 16.68; C74 11.23 1.29 17.69; C75 11.37 4.03 16.91; C76 8.86 2.90 17.67; H77 12.21 1.10 17.25; H78 10.67 0.35 17.69; H79 11.36 1.63 18.72; H80 11.51 4.25 17.97; H81 10.88 4.87 16.42; H82 12.34 3.88 16.44; H83 9.12 3.16 18.70; H84 8.19 2.04 17.66; H85 8.34 3.74 17.22"}, {"state": "PMe₃", "formula": "PC₃H₉", "bader_charges_e": {"P1": 1.6}}, {"state": "the surface without its Mg atom and 2 Cl", "formula": "Mg₂₃Cl₄₆", "bonded_neighbours_Å": {"Cl46": "Mg20 2.39, Mg17 2.39", "Cl63": "Mg23 2.30, Mg17 2.50", "Cl57": "Mg15 2.29, Mg20 2.50", "Mg17": "Cl46 2.39, Cl63 2.50, Cl49 2.51, Cl56 2.58, Cl44 2.59, Cl32 2.61", "Mg23": "Cl63 2.30, Cl62 2.34, Cl56 2.39, Cl54 2.40", "Mg15": "Cl57 2.29, Cl59 2.34, Cl47 2.39, Cl58 2.40", "Cl56": "Mg23 2.39, Mg14 2.50, Mg17 2.58", "Mg14": "Cl44 2.46, Cl31 2.47, Cl40 2.47, Cl56 2.50, Cl41 2.53, Cl54 2.54"}, "gap_eV": {"r²SCAN+rVV10": 5.61, "HSE06-D3(BJ)": 6.21}, "dipole_e_Å": 0.23, "positions_Å": "Mg14 6.40 6.47 11.41; Mg15 13.34 -0.01 13.90; Mg17 9.42 4.27 11.63; Mg23 6.79 4.21 13.86; Cl46 9.98 1.95 11.47; Cl56 6.86 4.01 11.48; Cl57 12.39 2.07 14.11; Cl63 9.07 4.16 14.10"}, {"state": "MgCl₂(PMe₃)", "formula": "MgPC₃H₉Cl₂", "bonded_neighbours_Å": {"Mg1": "Cl3 2.21, Cl2 2.22, P4 2.58"}, "bader_charges_e": {"Mg1": 1.69, "Cl2": -0.87, "Cl3": -0.87, "P4": 1.55}, "homo_lumo_gap_eV": {"r²SCAN+rVV10": 5.65, "HSE06-D3(BJ)": 6.32}, "positions_Å": "Mg1 7.09 8.87 8.49; Cl2 6.65 8.34 10.61; Cl3 6.28 9.48 6.53; P4 9.66 8.62 8.55; C5 10.40 9.75 9.78; C6 10.16 6.98 9.15; C7 10.67 8.88 7.05; H8 9.89 9.61 10.73; H9 11.47 9.55 9.90; H10 10.26 10.78 9.47; H11 9.87 6.22 8.43; H12 9.65 6.78 10.09; H13 11.24 6.93 9.31; H14 11.73 8.74 7.26; H15 10.36 8.17 6.28; H16 10.50 9.88 6.67"}, {"state": "MgCl₂", "formula": "MgCl₂", "bonded_neighbours_Å": {"Mg1": "Cl3 2.17, Cl2 2.17"}, "bader_charges_e": {"Mg1": 1.7, "Cl3": -0.85}}]}, "run_times": ["r²SCAN+rVV10 relaxation in our DFT code, with the learned potential PET-MAD choosing the steps, 4 runs (69 to 85 atoms): 32 to 49 s each on 16 vCPUs (AMD EPYC).", "r²SCAN+rVV10 single point in our DFT code, with a search for lower electronic states, 4 runs (69 to 85 atoms): 41 to 102 s each on 16 vCPUs (AMD EPYC, Intel Xeon).", "search for low forms with the learned potential PET-MAD and D3(BJ), 5 runs (69 to 85 atoms): 631 to 1,214 s each on 16 vCPUs (AMD EPYC, Intel Xeon).", "search for low forms with the learned potential PET-MAD and D3(BJ) (72 atoms): 711 s on 32 vCPUs (AMD EPYC).", "rev-vdW-DF2 single point in our DFT code, with a search for lower electronic states, 4 runs (69 to 85 atoms): 30 to 113 s each on 16 vCPUs (AMD EPYC, Intel Xeon).", "RPBE single point in our DFT code, with a search for lower electronic states, 4 runs (69 to 85 atoms): 20 to 43 s each on 16 vCPUs (AMD EPYC, Intel Xeon).", "HSE06-D3(BJ) single point in our DFT code, with a search for lower electronic states, 3 runs (69 to 72 atoms): 12 to 16 s each on one H200.", "ωB97M-V single point in our DFT code, with a search for lower electronic states, 3 runs (69 to 72 atoms): 26 to 29 s each on one H200.", "HSE06-D3(BJ) single point in our DFT code, with a search for lower electronic states (85 atoms): 383 s on 16 vCPUs (Intel Xeon).", "ωB97M-V single point in our DFT code, with a search for lower electronic states (85 atoms): 1,191 s on 16 vCPUs (Intel Xeon).", "search for a molecule's low forms with the learned potential OrbMol-v2, 3 runs (3 to 16 atoms): 8 to 32 s each on 8 vCPUs (AMD EPYC).", "r²SCAN+rVV10 relaxation of a molecule in our DFT code, with the learned potential OrbMol-v2 choosing the steps, 3 runs (3 to 16 atoms): 14 to 27 s each on 16 vCPUs (AMD EPYC).", "r²SCAN+rVV10 single point of a molecule in our DFT code, with a search for lower electronic states, 3 runs (3 to 16 atoms): 36 to 104 s each on 8 vCPUs (AMD EPYC, AMD EPYC 9755).", "rev-vdW-DF2 single point of a molecule in our DFT code, with a search for lower electronic states, 3 runs (3 to 16 atoms): 22 to 81 s each on 8 vCPUs (AMD EPYC, Intel Xeon).", "RPBE single point of a molecule in our DFT code, with a search for lower electronic states, 3 runs (3 to 16 atoms): 12 to 34 s each on 8 vCPUs (AMD EPYC, AMD EPYC 9755).", "HSE06-D3(BJ) single point of a molecule in our DFT code, with a search for lower electronic states, 2 runs (3 to 13 atoms): 25 to 32 s each on 8 vCPUs (AMD EPYC).", "ωB97M-V single point of a molecule in our DFT code, with a search for lower electronic states, 2 runs (3 to 13 atoms): 52 to 83 s each on 8 vCPUs (AMD EPYC).", "HSE06-D3(BJ) single point of a molecule in our DFT code, with a search for lower electronic states (16 atoms): 38 s on 16 vCPUs (AMD EPYC).", "ωB97M-V single point of a molecule in our DFT code, with a search for lower electronic states (16 atoms): 291 s on 16 vCPUs (Intel Xeon).", "r²SCAN+rVV10 single point of the bulk crystal in our DFT code, with a search for lower electronic states (3 atoms): 4 s on 16 vCPUs (AMD EPYC).", "rev-vdW-DF2 single point of the bulk crystal in our DFT code, with a search for lower electronic states (3 atoms): 4 s on 16 vCPUs (AMD EPYC).", "RPBE single point of the bulk crystal in our DFT code, with a search for lower electronic states (3 atoms): 4 s on 16 vCPUs (AMD EPYC).", "HSE06-D3(BJ) single point of the bulk crystal in our DFT code, with a search for lower electronic states (3 atoms): 69 s on 16 vCPUs (AMD EPYC).", "ωB97M-V single point of the bulk crystal in our DFT code, with a search for lower electronic states (3 atoms): 16 s on one H200."]}